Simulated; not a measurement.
{"film": "amorphous SiO₂ of ordinary density, built by bond switching", "guest": "In", "charge": "+1", "method": "Plane-wave PAW DFT in our DFT code, at Γ, in fixed periodic cells with one added atom of the guest. Many starts were proposed by a learned potential, and r²SCAN found every structure here, with a cutoff of 330 eV, coarse grids and a held total spin. Energies are single points at those structures, with a free spin and the program's search for lower electronic states, in r²SCAN, r²SCAN+rVV10 and PBEsol at 570 eV, and in HSE06 and DD-PBE0 at 510 eV. (The cutoffs are smooth, and the program's warnings quote their upper ends, 10% higher.) Another method may prefer another site, spin or path than r²SCAN's. DD-PBE0 is PBE0 with 1/ε∞ of exact exchange, here 0.47. A full shell with a wide gap was tested for a magnetic state only in r²SCAN. There is no spin–orbit coupling, and no thermal or zero-point term. A cell's highest filled and lowest empty Kohn–Sham levels are given where they lie at the guest, shifted for its images, which can put them outside the gap.", "cells": "The film is modelled by 5 periodic cells, with no surface, which were chosen from 12 for a low energy and a wide gap. Each was built from chosen groups, with no dangling bond, by Wooten, Winer and Weaire's bond switching on our own rough springs, at a chosen 2.2 g/cm³, so its chemistry is assumed, and a deposited film has more defects. The learned potential PET-MAD-S 1.6 then relaxed each, with or without a brief anneal, and kept whichever of 50 or more local disturbances lowered it, and r²SCAN+rVV10 relaxed it to zero stress. This record uses 2 of them.", "check_against_measurements": "This film and charge haven't been checked. In the method's main check, which it missed, singly charged ions' barriers in SiO₂ and As₂Se₃ were about a quarter too low. Six looser comparisons were from 56% too low to 31% too high, and four disputed or doubtful measurements were missed by factors of 2 to 9.", "known_errors": "Cells' barriers scatter by a median 21% of their mean. A missed chain leaves a barrier too high, and a missed site too low. Searched twice as hard from another seed, 11 barriers under 2.8 eV moved by a mean of 7% (37% at worst). Higher ones are usually too high: 11 moved by a mean of 12% (39% at worst), mostly downwards. The RPA, at r²SCAN's structures, differed from 113 full shells' barriers by a mean of 4%, and VASP's r²SCAN from 14 barriers by 1%. In cells four times as large, 9 barriers at charge +1 moved by a mean of 1.4%, and 3 other saddles weren't found again. Real films have rarer and deeper traps, and other defects, than a few small cells do.", "film_alone": {"atoms_in_a_cell": {"Si": 36, "O": 72}, "density_g_per_cm3": 2.27, "r²SCAN_permittivity_at_Γ_as_a_median_of_three_cells": {"static": 3.81, "optical": 2.13}, "gap_at_Γ_eV": {"r²SCAN": 6.45, "r²SCAN+rVV10": 6.32, "PBEsol": 5.72, "HSE06": 7.55, "DD-PBE0": 10.63}}, "definitions": "A cell's barrier is the highest top on the lowest chain of hops found that takes the guest from its lowest site to a site at least 10 Å away, and counts from the lowest site. The search, in r²SCAN, pulled the guest from the low sites in many directions, ran elastic bands between some of them, converged the saddles that mattered, and relaxed to both sides of each. The other methods were run only at the first site and r²SCAN's one or two highest tops, so they can miss their own highest. It's that atom's own barrier, with no field and no other defect. The charge is the whole cell's, and the barrier has no correction for its images. The film's strain energy is that of its atoms as they stand, with the guest taken away, over the untouched film. Its lasting change compares the last site with the first, each emptied and relaxed. Two of the film's atoms count as bonded up to 0.33 Å over their covalent radii's sum, unless both are Si, Ge, B or P and they share two or more N, O or C neighbours. A bond is listed as broken or made only if their distance also changes by over 0.5 Å, and a metal's contacts with metals, Si or Ge aren't listed.", "this_charge's_mean_energy_over_the_stablest_at_mid-gap_eV": {"r²SCAN": 0.0, "HSE06": 0.0}, "mean_barrier_eV": {"r²SCAN": 1.04, "r²SCAN+rVV10": 1.01, "PBEsol": 0.87, "HSE06": 1.12, "DD-PBE0": 1.12}, "methods_spread_percent_of_r²SCAN's": 24, "methods_agree_on_the_cells'_order": true, "rates": {"about": "log₁₀ of the rate a second of such a move, from each method's mean barrier, with an assumed prefactor of 10¹³ a second, no field, and the film and the charge unchanged. An error of 0.2 eV is 1.5 powers of ten at 400 °C.", "100 °C": {"r²SCAN": -1.0, "r²SCAN+rVV10": -0.6, "PBEsol": 1.2, "HSE06": -2.1, "DD-PBE0": -2.1, "r²SCAN's_slowest_and_fastest_cells": [-7.4, 5.4]}, "400 °C": {"r²SCAN": 5.2, "r²SCAN+rVV10": 5.4, "PBEsol": 6.5, "HSE06": 4.6, "DD-PBE0": 4.6, "r²SCAN's_slowest_and_fastest_cells": [1.7, 8.8]}}, "by_cell": {"cell 1": {"search": "222 pulls and 4 bands met 17 sites and 4 converged saddles, in 4,573 force calls, of which the last 3,672 gained little or nothing.", "barrier_eV": {"r²SCAN": 0.56, "r²SCAN+rVV10": 0.57, "PBEsol": 0.48, "HSE06": 0.58, "DD-PBE0": 0.57}, "r²SCAN": {"lowest_site": {"film's_bonds_changed": "none", "neighbours_Å": "none (the nearest is O at 2.86)", "guest's_Bader_charge_e": 0.93, "cell's_moment_μB": 0, "highest_filled_level": {"over_the_film's_valence_edge_eV": -0.45, "share_on_the_guest": 0.61}, "lowest_empty_level": {"over_the_film's_valence_edge_eV": 4.95, "share_on_the_guest": 0.58}, "film's_strain_energy_eV": 0.24, "atoms_within_3.6_Å_of_the_guest_xyz": "O -1.35 2.41 0.72; O 2.13 0.43 -1.89; O 2.24 -1.62 0.94; O -1.45 -1.92 -1.71; O 1.03 -2.51 -1.18; O -0.12 2.77 -1.48; O 2.74 1.86 0.18; Si -1.46 3.20 -0.69"}, "highest_top": {"distance_from_the_lowest_site_Å": 8.1, "film's_bonds_changed_since_then": "none", "neighbours_Å": "O 2.61, O 2.66, O 2.67", "guest's_Bader_charge_e": 0.91, "cell's_moment_μB": 0, "highest_filled_level": {"over_the_film's_valence_edge_eV": -0.02, "share_on_the_guest": 0.58}, "lowest_empty_level": {"over_the_film's_valence_edge_eV": 4.76, "share_on_the_guest": 0.61}, "film's_strain_energy_eV": 0.35, "atoms_within_3.6_Å_of_the_guest_xyz": "O -1.90 1.67 -0.61; O 0.27 -2.65 -0.03; O 2.39 -1.18 -0.14; O 0.62 2.01 2.15; O 2.30 0.01 2.23; O -2.52 0.62 1.89; Si 1.88 -2.73 -0.34; Si -2.61 1.91 0.87; Si 3.23 -0.24 0.91; O -2.40 -2.53 0.15; Si -1.15 -3.34 -0.50; O 3.36 1.22 0.23"}, "hops": [{"top_eV": 0.44, "neighbours_at_the_top_Å": "O 2.51, O 2.54", "next_site_eV": 0.09, "neighbours_there_Å": "none (the nearest is O at 2.76)", "guest_moves_Å": 6.1, "film's_largest_move_Å": 0.1}, {"top_eV": 0.48, "neighbours_at_the_top_Å": "O 2.66", "next_site_eV": 0.12, "neighbours_there_Å": "none (the nearest is O at 2.79)", "guest_moves_Å": 5.3, "film's_largest_move_Å": 0.1}, {"top_eV": 0.56, "neighbours_at_the_top_Å": "O 2.61, O 2.66, O 2.67", "next_site_eV": 0.37, "neighbours_there_Å": "O 2.59", "guest_moves_Å": 6.0, "film's_largest_move_Å": 0.2}], "film's_bonds_changed_at_the_end": "none", "lasting_change_in_the_film_eV": 0.0}}, "cell 2": {"search": "208 pulls and 1 bands met 13 sites and 6 converged saddles, in 4,799 force calls, of which the last 3,706 gained little or nothing.", "barrier_eV": {"r²SCAN": 1.51, "r²SCAN+rVV10": 1.46, "PBEsol": 1.26, "HSE06": 1.66, "DD-PBE0": 1.67}, "r²SCAN": {"lowest_site": {"film's_bonds_changed": "none", "neighbours_Å": "none (the nearest is O at 2.72)", "guest's_Bader_charge_e": 0.93, "cell's_moment_μB": 0, "lowest_empty_level": {"over_the_film's_valence_edge_eV": 4.68, "share_on_the_guest": 0.63}, "film's_strain_energy_eV": 0.24, "atoms_within_3.6_Å_of_the_guest_xyz": "O 0.37 -0.72 2.59; O -1.76 -1.57 1.70; O -0.32 -1.71 -2.43; O 1.41 -2.76 -0.81; O -1.94 2.60 0.53; O 3.05 -0.91 -1.44; Si -1.07 -1.30 3.13"}, "highest_top": {"distance_from_the_lowest_site_Å": 4.0, "film's_bonds_changed_since_then": "none", "neighbours_Å": "O 2.48, O 2.65, O 2.66", "guest's_Bader_charge_e": 0.89, "cell's_moment_μB": 0, "highest_filled_level": {"over_the_film's_valence_edge_eV": 0.6, "share_on_the_guest": 0.56}, "lowest_empty_level": {"over_the_film's_valence_edge_eV": 5.08, "share_on_the_guest": 0.57}, "film's_strain_energy_eV": 0.73, "atoms_within_3.6_Å_of_the_guest_xyz": "O -0.14 2.21 1.12; O -0.67 -2.56 0.08; O 1.56 -0.78 -2.01; O 0.70 0.17 2.66; O -0.89 -1.27 -2.31; O 0.04 1.23 -2.59; Si 0.30 -0.33 -2.94; Si -0.25 1.53 2.58; Si -1.06 -2.70 -1.50; O -1.25 -1.55 2.68; Si 0.31 -1.39 3.05; O -1.78 1.02 2.69; O 0.97 -2.54 2.12"}, "hops": [{"top_eV": 1.51, "neighbours_at_the_top_Å": "O 2.48, O 2.65, O 2.66", "next_site_eV": 0.18, "neighbours_there_Å": "O 2.50", "guest_moves_Å": 7.2, "film's_largest_move_Å": 0.1}, {"top_eV": 0.61, "neighbours_at_the_top_Å": "O 2.62", "next_site_eV": 0.31, "neighbours_there_Å": "none (the nearest is O at 2.83)", "guest_moves_Å": 4.2, "film's_largest_move_Å": 0.1}, {"top_eV": 0.72, "neighbours_at_the_top_Å": "O 2.60, O 2.62", "next_site_eV": 0.31, "neighbours_there_Å": "O 2.60, O 2.66", "guest_moves_Å": 3.6, "film's_largest_move_Å": 0.2}], "film's_bonds_changed_at_the_end": "none", "lasting_change_in_the_film_eV": 0.0}}}, "run_times": ["further relaxations at one charge, in r²SCAN at the searches' cutoff, in our DFT code, 2 runs (109 atoms): 1,003 to 1,198 s each on 8 vCPUs (Intel Xeon).", "a stretch of the search for hops, in r²SCAN at the searches' cutoff, in our DFT code, 3 runs (109 atoms): 2,577 to 7,416 s each on 16 vCPUs (AMD EPYC, Intel Xeon).", "single points in r²SCAN, with the search for lower states, in our DFT code, 4 runs (108 to 109 atoms): 159 to 350 s each on 8 vCPUs (AMD EPYC, Intel Xeon).", "single points in r²SCAN, then r²SCAN+rVV10, then PBEsol, with the search for lower states, in our DFT code, 5 runs (109 atoms): 92 to 208 s each on 8 vCPUs (AMD EPYC, Intel Xeon).", "single points in HSE06, then DD-PBE0, with the search for lower states, in our DFT code, 5 runs (109 atoms): 15 to 20 s each on one H100.", "relaxations of the film with the guest taken out, in r²SCAN at the searches' cutoff, in our DFT code, 2 runs (108 atoms): 173 to 373 s each on 4 vCPUs (Intel Xeon)."]}